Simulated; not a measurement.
{"formula": "Bi2SeS2", "space_group": "Immm", "property": "band gap", "method": {"name": "HSE06, without phonons or spin–orbit coupling, but for the values that name the coupling", "program": "dft", "known_error": "In our tests on 56 compounds of Tl, Pb or Bi, HSE06 without spin–orbit coupling missed the measured gap by 0.5 eV on average, and was usually too wide."}, "notes": ["HSE06's band edges were sought on its k-mesh, at points where the ground state's bands lie at or near their edges, and where its own levels pointed to a narrower gap. So a place that symmetry doesn't fix is usually taken from those bands, and is only rough.", "The change that spin–orbit coupling makes to the gap is from HSE06 made self-consistent with it.", "The gap with the coupling is the one to compare with measurement.", "In our tests on 16 gaps under 4 eV, HSE06 with the coupling was 0.2 eV narrower than measured on average, and it can be 1 eV narrower in an ionic crystal.", "Coordinates of k are in the reciprocal axes of the conventional cell.", "The remaining notes are on the crystal's structure and ground state.", "The ground state's two gaps alone don't show whether spin–orbit coupling has inverted the bands."], "caution": "Some of these results are doubtful; see the notes after them.", "structure": {"cell": {"a": 4.083, "b": 5.559, "c": 12.976}, "sites": [["Bi", "4i", 0, 0, 0.1607], ["Se", "2b", 0, 0.5, 0.5], ["S", "4j", 0.5, 0, 0.3082]], "relaxed_in": "r²SCAN+rVV10", "starting_structure": "a calculated one from the Alexandria database"}, "values": {"band_gap_eV": 1.25, "gap_type": "indirect", "valence_top_at": "near k = (0.01, 0.58, 0.01)", "conduction_bottom_at": "zone-boundary point k = (0.5, 0.5, 0)", "least_direct_gap_eV": 1.32, "least_direct_gap_at": "zone-boundary point k = (0.5, 0.5, 0)", "band_gap_with_spin_orbit_eV": 0.41, "gap_type_with_spin_orbit": "indirect, but nearly direct", "least_direct_gap_with_spin_orbit_eV": 0.44}, "ground_state": {"method": "r²SCAN+rVV10", "program": "dft", "energy_above_hull_meV_per_atom": 81, "band_gap_eV": 1.05, "band_gap_with_spin_orbit_eV": 0.32, "magnetic_order": "none"}, "notes_on_the_results": {"notes": ["In so narrow a gap the coupling may have inverted the bands, which this calculation doesn't check.", "The remaining notes are on the crystal's structure and ground state.", "Another structure of this formula, one built by analogy with a form of Bi₂Te₂Se, in space group R-3m, lies 39 meV per atom below the crystal."]}, "run_times": {"this_property": ["HSE06 single point with band energies (5 atoms, 135 k-points, bands at 10 k-points): 22 s on 16 vCPUs (AMD EPYC).", "HSE06+SOC single point with band energies, 2 runs (5 atoms, 135 k-points): 2.0 min (bands at 1 k-point) and 2.1 min (bands at 4 k-points) on 16 vCPUs (AMD EPYC).", "Together these used 71 vCPU-minutes."]}}